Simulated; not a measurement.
{"formula": "La4Cu", "space_group": "I4/m", "property": "magnetic moments under pressure", "method": {"name": "r²SCAN, from cells of slightly less and more volume with the shape and atoms relaxed, at 0 K", "program": "dft", "known_error": "In our tests of r²SCAN on three strongly magnetic metals, the net moment's fall with pressure was within 12% of the measured one in two of them, but three times too small in YFe₂, and in 29 crystals whose d ln m/d ln V was 1 or more, another meta-GGA found no magnetic order in half, and typically differed by a factor of two in the rest."}, "caution": "The crystal's structure or ground state is in some doubt; see the notes after the results.", "structure": {"cell": {"a": 9.294, "c": 3.786}, "sites": [["La", "8h", 0.2424, 0.4257, 0], ["Cu", "2a", 0, 0, 0]], "relaxed_in": "r²SCAN", "starting_structure": "a calculated one from the Alexandria database"}, "values": {"log_moment_slope_with_log_volume": 1.95, "hydrostatic_bulk_modulus_GPa": 29.5}, "ground_state": {"method": "r²SCAN", "program": "dft", "energy_above_hull_meV_per_atom": 5, "magnetic_order": "antiferromagnetic"}, "notes_on_the_results": {"notes": ["With 2% less and more volume (steps of 0.02 in ln V), and the shape and atoms relaxed, in the same magnetic order, the pressure changes by +0.60 and −0.58 GPa, which is a bulk modulus of 29.5 GPa. Each 1% of volume changes a by 0.37% and c by 0.27%.", "The integral of the spin density's size, which is 0.36 μB per atom, changes by −4.15% when squeezed and by +3.66% when stretched, so d ln m/d ln V is 1.95.", "The remaining notes are on the crystal's structure and ground state.", "DFT often gives a metal weak moments that the real one lacks, so this one's may not be real."]}, "run_times": {"this_property": ["r²SCAN relaxation in a fixed cell, 5 runs (5 atoms, 648 k-points, spin-polarised): from 31 s (2 steps) to 59 s (3 steps) on 16 vCPUs, summing to 3.7 min."]}}